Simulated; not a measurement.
{"formula": "ZnInAlS4", "space_group": "I-4", "property": "refractive index and optical absorption", "method": {"name": "r²SCAN by independent particles, moved to HSE06's gap, without excitons, local fields, phonons or spin–orbit coupling", "program": "dft", "known_error": "In our tests on 54 crystals with direct gaps over 1.2 eV, it missed the refractive index measured below the gap by 3% on average, while Abbe numbers were about a quarter too high, and absorption near the edge was often only half the measured."}, "notes": ["The onsets share the error of HSE06's gap. In our tests on 150 semiconductors to which it gave 1 to 4 eV, HSE06 missed the measured gap by 0.3 eV on average, and was up to about 1 eV too narrow in ionic ones.", "The remaining notes are on the crystal's structure and ground state.", "The gap in r²SCAN is typically 20 to 30% too narrow, by our tests."], "values": {"refractive_index_at_long_wavelengths": 2.26, "electronic_permittivity": 5.11, "refractive_index_at_589_nm": 2.36, "refractive_index_at_589_nm_by_polarisation": {"across c": 2.36, "along c": 2.35}, "birefringence_at_long_wavelengths": 0.003, "birefringence_at_589_nm": 0.006, "abbe_number": 17, "onset_of_direct_absorption_at_1_per_μm_eV": 3.23, "onset_above_band_gap_eV": 0.05, "onset_of_direct_absorption_at_10_per_μm_eV": 4.16, "direct_absorption_at_589_nm_per_μm": 0, "efficiency_of_an_ideal_solar_cell_0.5_μm_thick_by_direct_absorption_percent": 2.6}, "structure": {"cell": {"a": 5.389, "c": 10.817}, "sites": [["Zn", "2a", 0, 0, 0], ["In", "2c", 0, 0.5, 0.25], ["Al", "2d", 0, 0.5, 0.75], ["S", "8g", 0.2275, 0.2624, 0.6196]], "relaxed_in": "r²SCAN", "starting_structure": "a calculated one from the Alexandria database"}, "ground_state": {"method": "r²SCAN", "program": "dft", "energy_above_hull_meV_per_atom": 9, "magnetic_order": "none"}, "notes_on_the_results": {"notes": ["Every transition is moved up by 0.60 eV, which makes the least direct gap 3.17 eV, as in HSE06. That is also its band gap.", "The transition across r²SCAN's least direct gap, at Γ, is allowed: its Kane energy 2|p|²/m is 3.65 eV, as a mean over polarisations (5.5 across c and 0.00 along c). That is summed over the 2 transitions within about 0.03 eV of the lowest. Another strong transition lies only 0.12 eV higher, and isn't counted.", "Some polarisation reaches 1 per μm at 3.20 eV, and at 3.31 eV all of them do, a spread of 0.11 eV. By axis, it is first reached at 3.20 eV across c and 3.31 eV along c.", "Up to 10 eV, the mean ε₂, smoothed by 0.1 eV, has a peak of 9.8 at 7.0 eV.", "Sunlight (AM1.5G) offers 1.1 mA/cm² above the band gap of 3.17 eV, of which a film 500 nm thick on a mirror, with no reflection at its front, absorbs 1.0. With only the radiative loss of a perfect absorber with that gap, a film's efficiency would be 2.6%."]}, "run_times": {"this_property": ["HSE06 single point with band energies (7 atoms, 75 k-points, bands at 4 k-points): 14 s on 16 vCPUs (AMD EPYC).", "r²SCAN single point with independent-particle optics (7 atoms, 128 k-points, 56 bands, k·p interpolation between the k-points): 20 s on 4 vCPUs (AMD EPYC).", "r²SCAN single point with independent-particle optics (7 atoms, 128 k-points, 1 k-point for the optics, 14 empty bands): 9 s on 4 vCPUs (AMD EPYC).", "Together these used 5.7 vCPU-minutes."]}}